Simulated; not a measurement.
{"fragment": "NH2", "formula": "H2N", "covered_by": "(EtCp)*, 3 in the cell, or 1.7 a nm²", "abbreviations": {"EtCp": "ethylcyclopentadienyl, C7H9"}, "face": "Rh(211)", "about": "Part of a network of reactions for the thermal atomic layer deposition of Rh on itself. The slab was cut from the crystal at rev-vdW-DF2's lattice (a = 3.811 Å), and is 8.4 Å thick, with its lowest 50% of atoms held. It has (111) terraces three atoms wide, between (100) steps. In rev-vdW-DF2's tests of this slab with Cl, CO and an adatom, a finer k-mesh than the energies' moved an energy of adsorption by up to 0.02 eV (1.3%), a wider cell (where the site was the same) by 0.006 eV (0.4%), and more held layers by 0.03 eV (1.7%), where the percentages are of those energies' mean size. The clean slab has no moment in rev-vdW-DF2, but r²SCAN+rVV10 has a magnetic state that is 2 meV an atom lower, which isn't used.", "method": "Plane-wave PAW DFT in our DFT code. rev-vdW-DF2 made the structures and vibrations, from starts that learned potentials proposed, and r²SCAN+rVV10, optB88-vdW and RPBE are single points on those structures. optB88-vdW is close kin to rev-vdW-DF2, so their agreement shows little. RPBE has no dispersion, so it binds large fragments too weakly, to the slab and to each other. A star marks what is adsorbed. Energies are electronic, with no zero-point energy unless they say so. PET-MAD ran with D3 dispersion. The slab is Rh120, with its lowest 60 atoms held, in a cell of 1.78 nm² by 25 Å, with a dipole correction. Its k-mesh is 2×2 shifted for structures and 2×2 shifted for energies, which are extrapolated from a Gaussian smearing of 0.2 eV. Each energy had a search for lower electronic states. rev-vdW-DF2's also tested for a magnet, and the other methods have spin only where it found one. In a bond or a structure the slab's atoms are marked (s) and the layer's (l), and z is from the slab's highest atom under the layer alone. Atoms count as bonded within 1.22 times the sum of their covalent radii plus 0.1 Å, and hollows of different stacking aren't told apart. Wavenumbers are with the slab held still, so by the reduced mass the stretch of a bond to one of its atoms is too low, by up to about half where that atom is much the lighter. The layer is held still too, so the stretch of a heavy atom's bond to one of its light atoms can be several times too low. The layer's copies are spectators, and whatever the equation names is added to them. Every structure has that same count, which stay whole on the slab but are arranged anew, and its energy is taken against the layer alone, as its own search arranged it, which needn't be the lowest way. What is added can squeeze the spectators into the rest of a small cell, which can cost more than on a wide face at this coverage. Only a metal atom that is added, bare or in a complex, may bond to spectators, and not if one of its ligands is their like. Any other bond to one counts as another species, and so as another step. Whether such a layer would form, or last at a process's temperature, isn't tested here.", "the_layer_alone_in_rev-vdW-DF2": {"copies_by_their_bonds": {"C to 1 Rh (×5)": 3}}, "known_errors": ["Against 9 binding energies of H, O and small molecules on Ru, Rh and Ir, derived from measurements, the mean absolute error was 0.33 eV (29% of the mean size) in rev-vdW-DF2, 0.49 (43%) in r²SCAN+rVV10, 0.33 (29%) in optB88-vdW and 0.29 (25%) in RPBE. In rev-vdW-DF2, all of them were too strong. RPBE's error is mostly that of NH₃ and two alkanes, which it binds too weakly or not at all. In rev-vdW-DF2, 7 differences between them of over 0.2 eV (0.61 on average) were 25% off, and 100% had the right sign. So rev-vdW-DF2 missed our pass mark (0.2 eV and 25%, with differences under 50% off and 85% right in sign). Trends between faces are barely tested. No measured case had a halogen, a precursor or a large ligand, or was on Mo or a compound.", "That check is of clean faces. Among spectators only two values were checked, water's binding among O on Ru and CO's barrier to burning among O on Rh (with 0.44 of a layer, against the measured 0.5), and the mean absolute error was 0.18 eV (20% of the mean size) in rev-vdW-DF2, 0.33 (37%) in r²SCAN+rVV10, 0.18 (21%) in optB88-vdW and 0.27 (30%) in RPBE. These are too few for a pass.", "A lower arrangement may exist. A fragment that is no step's reactant has seldom had such a start.", "Of 161 random states and tops on covered faces, a search twice as long from another seed found one lower by over 0.1 eV for 29 (18%), by 1.12 eV at most, and only a higher one for 25. It found one for 1 of the 2 that had none.", "In 14 random cases with no spin in the narrower cells, VASP's r²SCAN+rVV10 gave the saddles' heights over their two ends within 0.008 eV of this program's on average (1.0% of their mean size), and 0.04 eV at worst."], "search": "The learned potential PET-MAD relaxed 66 starts, and then 32 changes to the lowest. Some were set aside, as a spectator broke up (9 starts); it bonded to a spectator (4 starts). Another learned potential relaxed the lowest again. DFT relaxed 4 of the proposed structures.", "reaction": "NH3(g) → NH2* + 0.5 H2(g)", "its_energy_eV": {"covered": {"rev-vdW-DF2": -0.9, "r²SCAN+rVV10": -0.98, "optB88-vdW": -0.91, "RPBE": -0.42, "range": "0.56 eV, 70% of their mean size (0.08 eV without RPBE)", "signs": "agree"}, "clean": {"rev-vdW-DF2": -0.99, "r²SCAN+rVV10": -1.08, "optB88-vdW": -1.0, "RPBE": -0.52}}, "rise_from_the_clean_face_eV": {"rev-vdW-DF2": 0.09, "r²SCAN+rVV10": 0.09, "optB88-vdW": 0.09, "RPBE": 0.1, "range": "0.01 eV, of values near zero (0.00 eV without RPBE)", "signs": "agree"}, "in_rev-vdW-DF2": {"bonded": "N to 2 Rh", "bonded_on_the_clean_face": "N to 2 Rh", "bonds_to_the_slab_Å": {"N1–Rh(s)": [2.05, 2.06]}, "own_bonds_Å": {"N1–H2": 1.02, "N1–H3": 1.02}, "bader_charge_e": -0.28, "bader_charges_e": {"N1": -1.0, "H2": 0.36, "H3": 0.36}, "work_function_eV": {"the_layer_alone": 3.95, "with_it": 3.8}, "wavenumbers_cm-1": "76 338 473 612 667 698 1468 3349 3445", "to_the_nearest_spectators_Å": ["H2–H(l) 3.36", "N1–H(l) 3.90", "H2–H(l) 4.65"], "structure_Å": "N1 0.00 0.00 1.51; H2 0.93 0.19 1.89; H3 -0.67 -0.15 2.27; Rh(s) -0.61 1.24 -0.02; Rh(s) -0.07 -1.38 -0.01; H(l) 3.60 -1.85 1.81; H(l) -2.66 2.80 2.05; H(l) 1.96 4.72 1.59"}, "notes": ["Some of the clean face's values are from a cell of another width."], "run_times": ["a search for a fragment's layers with the learned potential PET-MAD (280 atoms): 9,642 s on 16 vCPUs (AMD EPYC).", "anneals by molecular dynamics, and relaxations with a learned potential, and not DFT (168 atoms): 119 s on one shared H100.", "relaxations with a learned potential, and not DFT, 2 runs (168 to 171 atoms): 1 to 2 s each on one shared H100.", "rev-vdW-DF2 relaxation of a slab in our DFT code, 9 runs (168 to 171 atoms): 330 to 1,664 s each on 16 vCPUs (AMD EPYC, Intel Xeon).", "rev-vdW-DF2 single point on a slab in our DFT code, with a search for lower electronic states, 4 runs (168 to 171 atoms): 90 to 859 s each on 16 vCPUs (AMD EPYC).", "a search for a fragment's poses with the learned potential PET-MAD (123 atoms): 302 s on 16 vCPUs (Intel Xeon).", "a search for a fragment's poses among spectators with the learned potential PET-MAD (171 atoms): 633 s on 16 vCPUs (AMD EPYC).", "r²SCAN+rVV10 single point on a slab in our DFT code, with a search for lower electronic states, 2 runs (168 to 171 atoms): 410 to 490 s each on 16 vCPUs (Intel Xeon).", "optB88-vdW single point on a slab in our DFT code, with a search for lower electronic states, 2 runs (168 to 171 atoms): 128 to 188 s each on 16 vCPUs (Intel Xeon).", "RPBE single point on a slab in our DFT code, with a search for lower electronic states, 2 runs (168 to 171 atoms): 159 to 163 s each on 16 vCPUs (Intel Xeon).", "rev-vdW-DF2 force constants of an adsorbate by finite differences in our DFT code (171 atoms): 1,617 s on 16 vCPUs (Intel Xeon)."]}